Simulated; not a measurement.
{"material": "Pt₃Ga on ZnO(000-1)", "family": "contacts to zinc oxide and gallium oxide", "design": {"semiconductor": "ZnO", "face": "(000-1)", "contact": "Pt3Ga"}, "name": "Pt₃Ga on ZnO(000-1)", "semiconductor": "ZnO", "semiconductor_face": "(000-1)", "contact": "Pt3Ga", "contact_structure": "relaxed from COD 1523390", "contact_space_group": "P4/mbm", "spin": "none, so any magnetic order is left out", "terminating_element": null, "segregated_element": null, "method": "Periodic cells of alternating semiconductor and contact, each with two interfaces and its own orientation of the contact, which takes the strain. The learned potential PET-MAD chose each cell's endings and arrangement. Our DFT code then relaxed all but the semiconductor's middle in r²SCAN (PAW, 480 eV). A barrier joins r²SCAN's Fermi level to the bulk's HSE06 band edges through the electrostatic potential in that middle, with spin–orbit coupling in the valence edge. It is the named face's, and the interface energy is the mean of that face's and the opposite one's. The interface energy is against the bulk semiconductor and the strained contact, whose strain energy is the learned potential's, at the chemical potentials given, which are in the middle of any range that is left free, and against the pure element for any added atoms. That with no reservoir has each cell at the potentials that favour it least, of those that the two crystals allow. A relaxation has settled once its forces are under 0.12 eV/Å and the next step promises under 0.03 eV, or once they are under 0.35 eV/Å and two steps have gained under 0.03 eV.", "check_against_measurements": {"summary": "This method failed its comparison with measurements on such contacts. Against published electron barriers of 28 contacts on ZnO and β-Ga₂O₃, it was 0.57 eV off (root mean square), and 0.28 eV too low on average. The difference between two contacts was 0.75 eV off, which is worse than the 0.25 eV of predicting none, as it makes barriers vary with the metal far more than measured ones do. Compounds and interface energies are unchecked. That comparison came before the search was made to favour stoichiometric faces, and a rerun of most of its cases was still worse than predicting none. The calculated gaps of ZnO and β-Ga₂O₃ are only 2.50 and 4.19 eV, against a measured 3.35 (as quoted in Allen's thesis, University of Canterbury, 2008) and 4.88 (as quoted by Mock et al., Physical Review B 96, 245205, 2017), so hole barriers are probably too low. So these values are this method's, and aren't known to be a real contact's.", "properties": {}}, "notes": ["with one cell, the barrier is that of the arrangement found, and another search could give a different one", "on this polar face the barrier is rough, as the potential's slope in the semiconductor's middle is followed in a straight line to the face", "every interface is clean and at 0 K; the search lets the outer 3 to 4 Å of each crystal mix, which for a reactive metal can take up most or all of the contact, as that may be only 11 Å thick", "the search is short and can miss the lowest arrangement, and the barriers have no image lowering or band bending", "the k-mesh is shifted to leave out the zone's centre, so states at a band's very edge aren't sampled; a negative barrier means that the Fermi level lies in the band, and its size is rough", "VASP supplied the band edges' small steps from the k-mesh to the true extrema, and the spin–orbit shift", "in choosing the cells, any more or less O than a stoichiometric face has was priced at whichever end of the semiconductor's range of chemical potentials favours it least", "the search could add or remove outer atoms, so the element that meets the contact needn't be the one that usually ends this face"], "caution": "Some of these results are doubtful; see the notes after them.", "electron_barrier_eV": 0.12, "hole_barrier_eV": 2.37, "hse06_band_gap_eV": 2.5, "interface_energy_J_per_m2": 1.4, "interface_energy_with_no_reservoir_J_per_m2": 1.59, "values_are": "means over the cells", "cells_without_a_result": 0, "barrier_standard_error_eV": 0.27, "barrier_standard_error_is": "from the 0.27 eV by which such a contact's cells usually scatter", "chemical_potentials_against_the_elements_eV": {"Zn": -1.64, "O": -1.64, "Pt": -0.32, "Ga": -0.96}, "cells": [{"contact_face": "(101)", "contact_strains_percent": [2.0, 0.8], "area_angstrom2": 54.5, "formula": "Ga13O54Pt35Zn54", "electron_barrier_eV": 0.12, "hole_barrier_eV": 2.37, "interface_energy_J_per_m2": 1.4, "rough_electron_barrier_at_the_opposite_face_eV": 0.12, "k_mesh": [6, 4, 1], "largest_force_eV_per_angstrom": 0.087, "relaxation_settled": true, "thickest_mixed_layer_angstrom": 0.5, "contact_atoms": 48, "contact_atoms_over_3.6_angstrom_from_the_semiconductors": 32, "structure_from_the_learned_potential": {"lattice_angstrom": [[4.858, 2.805, 0.0], [-4.858, 8.415, 0.0], [1.431, -4.132, 37.235]], "species": ["Pt", "Ga", "Pt", "Pt", "Pt", "Pt", "Ga", "Pt", "Pt", "Ga", "Ga", "Pt", "Pt", "Pt", "Pt", "Pt", "Zn", "Zn", "Zn", "Zn", "Zn", "Ga", "Zn", "O", "O", "O", "O", "O", "O", "Zn", "Zn", "Zn", "Zn", "Zn", "Zn", "O", "O", "O", "O", "O", "O", "Zn", "Zn", "Zn", "Zn", "Zn", "Zn", "O", "O", "O", "O", "O", "O", "Zn", "Zn", "Zn", "Zn", "Zn", "Zn", "O", "O", "O", "O", "O", "O", "Zn", "Zn", "Zn", "Zn", "Zn", "Zn", "O", "O", "O", "O", "O", "O", "Zn", "Zn", "Zn", "Zn", "Zn", "Zn", "O", "O", "O", "O", "O", "O", "Zn", "Zn", "Zn", "Zn", "Zn", "Zn", "O", "O", "O", "O", "O", "O", "Zn", "Zn", "Zn", "Zn", "Zn", "Zn", "O", "O", "O", "O", "O", "O", "Zn", "Zn", "Zn", "Zn", "Zn", "Zn", "O", "O", "O", "O", "O", "O", "Pt", "Ga", "Pt", "Pt", "Ga", "Pt", "Pt", "Pt", "Pt", "Pt", "Ga", "Pt", "Pt", "Ga", "Pt", "Pt", "Ga", "Pt", "Pt", "Pt", "Pt", "Ga", "Pt", "Pt", "Ga", "Pt", "Pt", "Pt", "Pt", "Ga", "Pt"], "cartesian_positions_angstrom": [[2.228, 3.097, -15.837], [0.236, 9.951, -15.584], [2.667, 5.854, -15.66], [-2.262, 5.859, -15.576], [0.216, 7.195, -15.595], [-2.15, 8.755, -15.594], [0.109, 4.53, -15.455], [0.043, 1.258, -15.311], [-1.267, 10.537, -13.454], [-1.363, 7.154, -13.506], [3.212, 4.63, -13.481], [0.901, 8.663, -13.261], [-1.54, 4.404, -13.248], [0.931, 3.011, -13.294], [0.877, 5.85, -13.183], [-3.371, 8.604, -13.117], [-1.659, 9.291, -11.256], [4.555, 3.302, -11.275], [-3.241, 7.084, -11.007], [0.252, 7.35, -10.994], [1.795, 5.012, -10.97], [-1.368, 4.695, -10.87], [1.277, 2.603, -10.817], [-1.484, 6.489, -10.202], [3.007, 3.642, -10.184], [-0.04, 9.186, -10.14], [-3.381, 9.211, -10.072], [1.928, 6.739, -10.037], [0.138, 4.001, -10.007], [3.224, 3.734, -8.203], [-0.018, 9.342, -8.162], [-1.593, 6.561, -8.169], [-3.266, 9.324, -8.096], [1.664, 6.58, -8.065], [0.012, 3.772, -8.047], [1.623, 2.79, -7.514], [-3.219, 5.661, -7.521], [-1.628, 8.41, -7.522], [-0.044, 11.203, -7.528], [-1.593, 2.785, -7.51], [0.026, 5.664, -7.495], [-3.236, 5.63, -5.534], [-1.622, 8.416, -5.536], [-1.612, 2.796, -5.521], [0.005, 5.628, -5.508], [-0.014, -0.005, -5.544], [1.624, 2.8, -5.53], [-0.005, 9.35, -4.912], [1.609, 0.929, -4.918], [1.634, 6.561, -4.915], [-1.617, 6.554, -4.905], [3.236, 3.738, -4.905], [0.006, 3.749, -4.916], [0.0, 9.35, -2.929], [1.619, 0.935, -2.929], [1.619, 6.545, -2.929], [-1.619, 6.545, -2.929], [3.239, 3.74, -2.929], [0.0, 3.74, -2.929], [-3.239, 5.61, -2.296], [-1.619, 8.415, -2.296], [-1.619, 2.805, -2.296], [0.0, 5.61, -2.296], [0.0, 0.0, -2.296], [1.619, 2.805, -2.296], [-3.239, 5.61, -0.316], [-1.619, 8.415, -0.316], [-1.619, 2.805, -0.316], [0.0, 5.61, -0.316], [0.0, 0.0, -0.316], [1.619, 2.805, -0.316], [0.0, 9.35, 0.316], [1.619, 0.935, 0.316], [1.619, 6.545, 0.316], [-1.619, 6.545, 0.316], [3.239, 3.74, 0.316], [0.0, 3.74, 0.316], [0.0, 9.35, 2.296], [1.619, 0.935, 2.296], [1.619, 6.545, 2.296], [-1.619, 6.545, 2.296], [3.239, 3.74, 2.296], [0.0, 3.74, 2.296], [-3.239, 5.61, 2.929], [-1.619, 8.415, 2.929], [-1.619, 2.805, 2.929], [0.0, 5.61, 2.929], [0.0, 0.0, 2.929], [1.619, 2.805, 2.929], [-3.244, 5.602, 4.906], [-1.616, 8.413, 4.887], [-1.619, 2.805, 4.895], [0.003, 5.602, 4.909], [-0.001, -0.011, 4.906], [1.609, 2.806, 4.907], [-0.006, 9.34, 5.551], [1.626, 0.928, 5.524], [1.624, 6.539, 5.546], [-1.622, 6.548, 5.523], [3.238, 3.741, 5.523], [-0.009, 3.736, 5.556], [-1.626, 6.573, 7.483], [-3.203, 9.327, 7.486], [3.236, 3.758, 7.489], [1.649, 6.523, 7.521], [-0.028, 9.319, 7.525], [-0.038, 3.723, 7.539], [1.623, 2.791, 8.088], [-4.851, 8.416, 8.081], [-3.228, 5.61, 8.113], [-0.014, 5.625, 8.103], [3.229, 5.579, 8.24], [-1.628, 8.398, 8.25], [-4.794, 8.44, 10.019], [1.614, 2.773, 10.036], [-3.212, 5.636, 10.063], [-0.022, 5.668, 10.054], [-1.628, 8.405, 10.272], [3.231, 5.541, 10.276], [0.023, 3.778, 10.544], [0.03, 9.387, 10.617], [1.605, 6.575, 10.655], [3.248, 3.596, 10.764], [1.606, 0.961, 10.774], [-1.632, 6.507, 10.895], [0.346, 4.142, 12.612], [3.434, 2.961, 12.626], [0.328, 9.626, 12.702], [1.143, 7.0, 12.701], [-1.555, 5.792, 12.731], [1.01, 1.256, 12.852], [3.166, 5.355, 13.287], [1.96, 3.226, 14.663], [-0.707, 7.176, 14.719], [-3.148, 5.825, 14.839], [-2.963, 8.442, 14.796], [-0.575, 4.353, 15.086], [-0.754, 9.922, 15.092], [1.572, 5.85, 15.104], [-0.218, 1.459, 15.262], [2.082, 1.647, 16.943], [0.155, 8.566, 17.121], [2.539, 4.44, 17.125], [-2.38, 4.486, 17.16], [0.024, 5.947, 17.229], [-2.404, 7.306, 17.116], [0.0, 3.107, 17.286], [4.712, 2.692, 17.531], [-1.386, 9.024, 19.109], [-1.519, 5.802, 19.372], [0.858, 1.63, 19.411], [-1.574, 3.119, 19.415], [0.891, 4.478, 19.384], [0.84, 7.333, 19.46], [3.181, 3.18, 19.471], [-3.557, 7.283, 19.697]]}, "structure_relaxed_in_r2scan": {"lattice_angstrom": [[4.858, 2.805, 0.0], [-4.858, 8.415, 0.0], [1.467, -4.274, 37.229]], "species": ["Pt", "Ga", "Pt", "Pt", "Pt", "Pt", "Ga", "Pt", "Pt", "Ga", "Ga", "Pt", "Pt", "Pt", "Pt", "Pt", "Zn", "Zn", "Zn", "Zn", "Zn", "Ga", "Zn", "O", "O", "O", "O", "O", "O", "Zn", "Zn", "Zn", "Zn", "Zn", "Zn", "O", "O", "O", "O", "O", "O", "Zn", "Zn", "Zn", "Zn", "Zn", "Zn", "O", "O", "O", "O", "O", "O", "Zn", "Zn", "Zn", "Zn", "Zn", "Zn", "O", "O", "O", "O", "O", "O", "Zn", "Zn", "Zn", "Zn", "Zn", "Zn", "O", "O", "O", "O", "O", "O", "Zn", "Zn", "Zn", "Zn", "Zn", "Zn", "O", "O", "O", "O", "O", "O", "Zn", "Zn", "Zn", "Zn", "Zn", "Zn", "O", "O", "O", "O", "O", "O", "Zn", "Zn", "Zn", "Zn", "Zn", "Zn", "O", "O", "O", "O", "O", "O", "Zn", "Zn", "Zn", "Zn", "Zn", "Zn", "O", "O", "O", "O", "O", "O", "Pt", "Ga", "Pt", "Pt", "Ga", "Pt", "Pt", "Pt", "Pt", "Pt", "Ga", "Pt", "Pt", "Ga", "Pt", "Pt", "Ga", "Pt", "Pt", "Pt", "Pt", "Ga", "Pt", "Pt", "Ga", "Pt", "Pt", "Pt", "Pt", "Ga", "Pt"], "cartesian_positions_angstrom": [[2.185, 3.178, -15.859], [0.228, 10.024, -15.583], [2.603, 5.925, -15.666], [-2.335, 5.901, -15.63], [0.165, 7.232, -15.511], [-2.216, 8.793, -15.563], [0.054, 4.606, -15.445], [0.038, 1.337, -15.255], [-1.28, 10.605, -13.498], [-1.428, 7.118, -13.501], [3.169, 4.695, -13.488], [0.892, 8.721, -13.235], [-1.566, 4.462, -13.258], [0.925, 3.104, -13.262], [0.863, 5.877, -13.156], [-3.387, 8.665, -13.077], [-1.573, 9.267, -11.352], [4.525, 3.268, -11.29], [-3.213, 7.122, -10.972], [0.294, 7.336, -11.009], [1.748, 4.964, -10.972], [-1.359, 4.656, -10.868], [1.297, 2.517, -10.827], [-1.463, 6.454, -10.196], [2.996, 3.614, -10.189], [-0.019, 9.162, -10.144], [-3.346, 9.139, -10.075], [1.941, 6.691, -10.036], [0.147, 3.933, -10.015], [3.227, 3.714, -8.213], [-0.018, 9.32, -8.171], [-1.583, 6.539, -8.182], [-3.255, 9.295, -8.103], [1.67, 6.56, -8.072], [0.02, 3.746, -8.054], [1.63, 2.762, -7.514], [-3.214, 5.644, -7.52], [-1.619, 8.383, -7.514], [-0.042, 11.183, -7.529], [-1.588, 2.76, -7.504], [0.034, 5.64, -7.494], [-3.231, 5.624, -5.538], [-1.616, 8.406, -5.534], [-1.607, 2.788, -5.521], [0.01, 5.62, -5.512], [-0.011, -0.013, -5.548], [1.63, 2.79, -5.532], [0.0, 9.342, -4.908], [1.613, 0.919, -4.914], [1.639, 6.553, -4.912], [-1.612, 6.543, -4.9], [3.24, 3.728, -4.901], [0.012, 3.74, -4.913], [0.0, 9.35, -2.929], [1.619, 0.935, -2.929], [1.619, 6.545, -2.929], [-1.619, 6.545, -2.929], [3.239, 3.74, -2.929], [0.0, 3.74, -2.929], [-3.239, 5.61, -2.296], [-1.619, 8.415, -2.296], [-1.619, 2.805, -2.296], [0.0, 5.61, -2.296], [0.0, 0.0, -2.296], [1.619, 2.805, -2.296], [-3.239, 5.61, -0.316], [-1.619, 8.415, -0.316], [-1.619, 2.805, -0.316], [0.0, 5.61, -0.316], [0.0, 0.0, -0.316], [1.619, 2.805, -0.316], [0.0, 9.35, 0.316], [1.619, 0.935, 0.316], [1.619, 6.545, 0.316], [-1.619, 6.545, 0.316], [3.239, 3.74, 0.316], [0.0, 3.74, 0.316], [0.0, 9.35, 2.296], [1.619, 0.935, 2.296], [1.619, 6.545, 2.296], [-1.619, 6.545, 2.296], [3.239, 3.74, 2.296], [0.0, 3.74, 2.296], [-3.239, 5.61, 2.929], [-1.619, 8.415, 2.929], [-1.619, 2.805, 2.929], [0.0, 5.61, 2.929], [0.0, 0.0, 2.929], [1.619, 2.805, 2.929], [-3.242, 5.604, 4.908], [-1.614, 8.416, 4.888], [-1.617, 2.81, 4.895], [0.005, 5.605, 4.911], [-0.001, -0.008, 4.907], [1.609, 2.811, 4.909], [-0.005, 9.342, 5.544], [1.627, 0.931, 5.512], [1.625, 6.54, 5.544], [-1.62, 6.55, 5.518], [3.238, 3.746, 5.516], [-0.011, 3.74, 5.555], [-1.626, 6.578, 7.481], [-3.206, 9.334, 7.476], [3.234, 3.77, 7.485], [1.648, 6.524, 7.521], [-0.028, 9.326, 7.521], [-0.046, 3.73, 7.542], [1.619, 2.798, 8.064], [-4.854, 8.422, 8.06], [-3.229, 5.612, 8.099], [-0.016, 5.631, 8.1], [3.225, 5.584, 8.243], [-1.632, 8.405, 8.23], [-4.809, 8.45, 10.002], [1.611, 2.795, 10.013], [-3.216, 5.632, 10.051], [-0.016, 5.669, 10.056], [-1.637, 8.423, 10.256], [3.229, 5.551, 10.3], [0.025, 3.779, 10.549], [0.026, 9.393, 10.6], [1.6, 6.584, 10.683], [3.24, 3.599, 10.749], [1.592, 0.978, 10.752], [-1.636, 6.528, 10.853], [0.249, 4.187, 12.651], [3.37, 2.926, 12.614], [0.37, 9.656, 12.692], [1.173, 7.022, 12.753], [-1.587, 5.887, 12.716], [1.045, 1.304, 12.84], [3.199, 5.329, 13.378], [1.931, 3.276, 14.675], [-0.703, 7.194, 14.773], [-3.156, 5.879, 14.862], [-2.936, 8.47, 14.787], [-0.608, 4.422, 15.113], [-0.779, 9.97, 15.059], [1.548, 5.875, 15.148], [-0.172, 1.44, 15.31], [2.09, 1.64, 16.942], [0.149, 8.531, 17.063], [2.524, 4.418, 17.159], [-2.424, 4.46, 17.144], [-0.0, 5.897, 17.335], [-2.387, 7.286, 17.14], [0.022, 3.14, 17.279], [4.727, 2.657, 17.571], [-1.35, 8.967, 19.077], [-1.527, 5.725, 19.401], [0.886, 1.616, 19.426], [-1.505, 3.104, 19.371], [0.951, 4.459, 19.484], [0.899, 7.295, 19.5], [3.153, 3.116, 19.471], [-3.555, 7.237, 19.72]]}}], "notes_on_the_results": {"notes": ["at electron barriers under 0.37 eV the Fermi level is inside r²SCAN's own conduction band, whose electrons may hold the barrier up", "the search could add or remove atoms at the chemical potentials given, as if from a reservoir, and the interface energy includes what that gained; had the two crystals been their only source, with pure elements left over, the same cells would give 1.59 J/m², or less if those elements reacted in turn"]}, "run_times": ["structure search with the learned potential PET-MAD (156 atoms): 472 s on 16 vCPUs (AMD EPYC).", "r²SCAN relaxation in our DFT code (156 atoms): 184 s on 16 vCPUs (Intel Xeon).", "r²SCAN single point in our DFT code (156 atoms): 1,757 s on 16 vCPUs (Intel Xeon)."]}